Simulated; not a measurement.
{"material": "amorphous SiO₂/largely crystalline HfO₂ with an oxide layer of 75% B and 25% Pm", "family": "dipole layers between amorphous silica and largely crystalline hafnia", "design": {"dopant": "B", "codopant": "Pm", "share": 25}, "added_cations_1e14_per_cm2": {"B": 5.44, "Pm": 1.81}, "method": "Learned potentials made this structure. NEP89 quenched the two films, and PET-MAD relaxed them, and then, with every mass set to 25 u, melted the middle of the stack at 5000 K, held it at 3200 K for 4.5 ps, cooled it to 1400 K in 9 ps and then to 100 K, and relaxed it. r²SCAN in our DFT code at 500 eV (PAW, Γ point, dipole correction) then relaxed it for up to 12 steps, towards 0.12 eV/Å. Atoms tagged 0 stayed where the potentials put them, and those tagged 2 moved as one body. The undoped stacks' and crystalline oxides' values were calculated beforehand in our DFT code, with the same PAW files. A threshold shift is the vacuum step of a blank, which is the same stack with a layer of HfO₂, less this stack's. The learned potential is poor for open 4f shells, so it melted La in place of Pm, and only the DFT relaxation tells the two apart. There Pm is trivalent, with its 4f electrons held in the core, so their levels are left out of the gap.", "check_against_measurements": "This method missed its check: for six elements, differences between mean shifts were 0.32 V off, where 0.25 was allowed and predicting no change gives 0.44. That supports a large change's direction, and not its size. The other quantities are unchecked. No measured shift was compared for B. No measured shift was compared for Pm.", "limits": "There is no silicon channel, gate metal or fixed charge, and the layer was put at the interface by hand. The potentials have no explicit long-range electrostatics. PET-MAD's energies favour large dipoles more than r²SCAN's do, so it probably exaggerates differences between layers. The slab's free faces can set its gap. The melt's height is fixed by an assumed volume for each oxide, which the added thickness mostly repeats.", "note": "This is one small glass. Its step scatters from glass to glass by 0.6 to 1.2 V, depending on the layer, so only the mean of many is a prediction. A state's shares are as our DFT code divides it among the atoms, and another division would give other shares.", "caution": "Some of these results are doubtful; see the notes after them.", "zero_of_the_shifts": "The blank only adds HfO₂ to HfO₂, which should shift nothing, yet its vacuum step lies 0.26 ± 0.05 V from that of the stack with no layer, for an unknown cause. So the zero of these shifts is unsure by about that much, and those from the blank were mostly more negative than the measured ones.", "threshold_shift_of_all_cells_V": {"mean": -0.311, "standard_error": 0.077, "cells": 128, "mean_from_the_stack_with_no_layer": -0.047}, "r2SCAN": {"vacuum_step_hafnia_less_silica_eV": -1.887, "slab_gap_eV": 3.802, "highest_filled_state_shares": {"O": 0.96, "Si": 0.04, "Hf": 0.0, "B": 0.0, "Pm": 0.01}, "lowest_empty_state_shares": {"O": 0.39, "Si": 0.0, "Hf": 0.61, "B": 0.0, "Pm": 0.0}, "threshold_shift_V": 0.185, "largest_force_left_eV_per_angstrom": 0.117, "dopants": {"B": {"effective_coordination_number": 2.95, "oxygen_bond_angstrom": 1.369, "share_of_its_oxygens_on_Si": 0.19, "share_of_its_oxygens_on_Hf": 0.62}, "Pm": {"effective_coordination_number": 5.09, "oxygen_bond_angstrom": 2.313, "share_of_its_oxygens_on_Si": 0.6, "share_of_its_oxygens_on_Hf": 0.3}}, "Si_O_Si_bridges": 43, "oxygens_on_one_Si": 10, "O_O_bonds": 0}, "structure_from_the_learned_potentials": {"cell_angstrom": [10.5, 10.5, 29.0], "elements": "O O O O O Si Si Si Si O Si Si O O O O O O O O Si Si O O Si Si O O O O Si O O Si Si O O Si O O Si Si Si Si O Si O O O O O O Si Si O O O Si O O O O O Si O O O O O Si O O Hf O Hf Hf Hf Hf O O O O O O O O O O O Hf O O O O O O O O O O O O O O Hf Hf Hf O O O O O Hf Hf Hf O O O O O Hf Hf Hf Hf Hf Hf O Hf O Hf Hf O O O O O Hf Hf O O Hf O O O O O O B B O O B O O O O B O Pm O Pm O B B", "tags": "01101001111001001110010101100011110000111111101110000111000000000011100122111121112121122122212112121221121221212121121212212222112211112122211211111111111111111111", "positions_angstrom": [[1.5, 6.109, 8.712], [8.82, 4.881, 12.238], [9.221, 0.598, 9.882], [9.453, 1.032, 5.385], [7.213, 7.752, 13.5], [4.208, 8.184, 6.39], [9.647, 2.476, 6.18], [8.692, 7.982, 14.122], [0.344, 7.66, 11.794], [3.533, 9.491, 10.461], [7.543, 3.772, 9.579], [3.072, 6.487, 8.579], [7.533, 4.379, 8.081], [0.458, 6.068, 11.938], [8.498, 3.562, 5.766], [2.8, 2.696, 7.704], [2.187, 1.666, 9.97], [0.893, 3.901, 10.905], [4.4, 7.92, 12.375], [9.347, 2.106, 7.743], [7.524, 4.675, 6.495], [10.115, 4.889, 11.162], [7.769, 8.031, 7.824], [5.468, 2.546, 12.287], [6.704, 9.218, 7.854], [0.062, 6.765, 9.061], [9.17, 6.838, 15.214], [3.265, 4.152, 5.62], [8.193, 6.123, 6.11], [9.105, 8.671, 5.584], [1.581, 2.486, 11.251], [4.409, 3.883, 14.227], [0.211, 1.673, 11.752], [6.432, 1.728, 11.317], [9.963, 10.041, 5.896], [0.976, 9.902, 5.377], [5.645, 8.907, 6.669], [2.952, 1.328, 8.569], [5.766, 0.271, 11.131], [2.786, 2.714, 12.321], [5.701, 4.636, 14.846], [3.266, 8.094, 11.256], [9.259, 1.748, 11.026], [4.195, 3.538, 12.614], [9.668, 5.585, 9.732], [2.338, 2.895, 6.148], [7.94, 1.544, 11.961], [3.508, 6.905, 10.118], [6.916, 4.95, 10.39], [3.351, 7.867, 7.743], [0.69, 3.065, 6.015], [9.98, 10.101, 7.519], [4.397, 5.188, 6.258], [4.891, 10.152, 9.93], [5.87, 9.048, 9.244], [5.391, 6.094, 15.525], [5.934, 4.643, 6.055], [2.359, 10.478, 5.992], [3.961, 5.355, 7.826], [3.424, 9.337, 5.57], [2.252, 0.192, 7.624], [2.692, 1.472, 5.397], [4.458, 0.77, 8.832], [8.807, 7.499, 6.717], [10.143, 7.243, 7.58], [4.354, 6.725, 5.643], [0.022, 7.952, 10.188], [9.009, 3.236, 10.283], [6.663, 2.405, 9.836], [9.003, 0.622, 8.3], [7.481, 0.161, 7.87], [1.833, 8.257, 11.982], [3.968, 5.028, 23.194], [5.118, 3.277, 23.619], [8.07, 8.327, 19.463], [5.535, 3.461, 18.102], [0.114, 3.173, 18.411], [2.67, 8.464, 19.416], [10.368, 3.286, 23.623], [1.105, 4.938, 18.134], [7.068, 6.706, 20.116], [2.066, 0.736, 15.739], [2.676, 3.284, 23.57], [9.979, 4.046, 16.457], [5.438, 5.028, 21.805], [9.455, 3.569, 19.986], [1.599, 6.795, 19.996], [5.437, 8.53, 21.803], [10.364, 10.286, 23.618], [8.319, 2.902, 15.931], [7.922, 10.284, 23.568], [7.964, 8.534, 21.611], [5.439, 1.531, 21.8], [6.593, 10.088, 16.016], [2.673, 10.281, 23.566], [9.815, 9.258, 19.127], [8.659, 3.406, 14.066], [2.717, 1.536, 21.61], [6.341, 3.58, 15.967], [2.715, 8.535, 21.606], [6.296, 1.503, 18.146], [5.115, 10.28, 23.615], [5.113, 6.778, 23.618], [9.108, 6.477, 18.44], [10.209, 6.06, 16.76], [1.303, 10.286, 22.092], [5.539, 10.055, 17.894], [7.966, 5.032, 21.613], [10.364, 6.783, 23.619], [4.026, 10.11, 19.429], [7.921, 6.787, 23.569], [6.573, 5.206, 18.086], [6.556, 3.28, 22.093], [7.911, 1.679, 19.458], [1.306, 3.287, 22.095], [3.966, 6.949, 19.141], [1.306, 10.384, 19.859], [7.968, 1.536, 21.612], [7.097, 10.219, 19.763], [7.925, 3.284, 23.57], [2.69, 5.081, 19.345], [3.966, 8.529, 23.191], [9.216, 8.533, 23.196], [8.058, 4.991, 19.5], [6.552, 6.78, 22.094], [9.219, 5.033, 23.197], [2.672, 6.785, 23.562], [3.971, 1.53, 23.194], [1.601, 3.196, 19.948], [2.961, 1.505, 19.44], [6.554, 10.282, 22.093], [0.187, 8.535, 21.806], [4.536, 8.531, 16.881], [6.713, 3.344, 19.949], [8.649, 9.4, 14.95], [4.086, 3.124, 19.482], [9.22, 1.535, 23.198], [5.208, 6.691, 17.539], [0.189, 1.539, 21.807], [2.717, 5.03, 21.608], [1.301, 6.784, 22.09], [9.893, 1.106, 18.974], [1.713, 1.899, 17.774], [0.187, 5.034, 21.804], [6.855, 4.876, 13.642], [8.338, 3.093, 17.971], [4.362, 4.905, 11.851], [1.821, 8.297, 16.405], [2.558, 1.246, 16.869], [4.052, 4.888, 17.714], [6.643, 8.266, 18.084], [0.002, 10.398, 19.279], [2.273, 8.913, 15.254], [8.512, 0.992, 15.973], [9.776, 8.212, 12.882], [3.791, 10.43, 14.288], [7.903, 10.306, 15.639], [1.32, 7.039, 16.285], [5.125, 8.644, 14.513], [1.889, 8.866, 17.648], [6.088, 6.39, 11.699], [3.833, 1.121, 17.397], [8.15, 4.375, 13.308], [2.73, 10.222, 15.046]]}, "structure_after_r2SCAN": {"cell_angstrom": [10.5, 10.5, 29.0], "elements": "O O O O O Si Si Si Si O Si Si O O O O O O O O Si Si O O Si Si O O O O Si O O Si Si O O Si O O Si Si Si Si O Si O O O O O O Si Si O O O Si O O O O O Si O O O O O Si O O Hf O Hf Hf Hf Hf O O O O O O O O O O O Hf O O O O O O O O O O O O O O Hf Hf Hf O O O O O Hf Hf Hf O O O O O Hf Hf Hf Hf Hf Hf O Hf O Hf Hf O O O O O Hf Hf O O Hf O O O O O O B B O O B O O O O B O Pm O Pm O B B", "tags": "01101001111001001110010101100011110000111111101110000111000000000011100122111121112121122122212112121221121221212121121212212222112211112122211211111111111111111111", "positions_angstrom": [[1.5, 6.109, 8.712], [8.865, 4.954, 12.163], [9.214, 0.62, 9.884], [9.453, 1.032, 5.385], [7.345, 7.635, 13.518], [4.208, 8.184, 6.39], [9.647, 2.476, 6.18], [8.86, 7.806, 14.077], [0.478, 7.606, 11.761], [3.567, 9.467, 10.478], [7.507, 3.814, 9.58], [3.072, 6.487, 8.579], [7.533, 4.379, 8.081], [0.563, 6.01, 11.862], [8.498, 3.562, 5.766], [2.8, 2.696, 7.704], [2.208, 1.642, 9.987], [0.903, 3.876, 10.768], [4.575, 7.897, 12.326], [9.347, 2.106, 7.743], [7.524, 4.675, 6.495], [10.156, 4.888, 11.077], [7.769, 8.031, 7.824], [5.405, 2.547, 12.196], [6.704, 9.218, 7.854], [0.083, 6.791, 9.049], [9.371, 6.59, 15.062], [3.265, 4.152, 5.62], [8.193, 6.123, 6.11], [9.105, 8.671, 5.584], [1.574, 2.489, 11.23], [4.512, 3.691, 14.296], [0.188, 1.719, 11.75], [6.413, 1.739, 11.273], [9.963, 10.041, 5.896], [0.976, 9.902, 5.377], [5.645, 8.907, 6.669], [2.952, 1.328, 8.569], [5.802, 0.268, 11.092], [2.739, 2.763, 12.341], [5.853, 4.458, 14.78], [3.382, 8.05, 11.256], [9.24, 1.784, 11.011], [4.174, 3.515, 12.667], [9.663, 5.624, 9.695], [2.338, 2.895, 6.148], [7.914, 1.582, 11.941], [3.55, 6.868, 10.112], [6.872, 5.008, 10.353], [3.351, 7.867, 7.743], [0.69, 3.065, 6.015], [9.98, 10.101, 7.519], [4.397, 5.188, 6.258], [4.903, 10.142, 9.917], [5.872, 9.039, 9.234], [5.61, 5.951, 15.404], [5.934, 4.643, 6.055], [2.359, 10.478, 5.992], [3.961, 5.355, 7.826], [3.424, 9.337, 5.57], [2.252, 0.192, 7.624], [2.692, 1.472, 5.397], [4.458, 0.77, 8.832], [8.807, 7.499, 6.717], [10.143, 7.243, 7.58], [4.354, 6.725, 5.643], [0.123, 7.966, 10.184], [8.98, 3.273, 10.278], [6.642, 2.439, 9.81], [9.003, 0.622, 8.3], [7.481, 0.161, 7.87], [1.964, 8.168, 12.022], [4.374, 4.882, 22.972], [5.524, 3.131, 23.397], [8.465, 8.182, 19.232], [5.917, 3.3, 17.94], [0.509, 3.033, 18.174], [3.071, 8.317, 19.189], [10.774, 3.14, 23.401], [1.482, 4.809, 17.906], [7.456, 6.57, 19.887], [2.412, 0.659, 15.513], [3.082, 3.138, 23.347], [10.349, 3.853, 16.251], [5.844, 4.882, 21.583], [9.83, 3.391, 19.752], [1.98, 6.659, 19.774], [5.843, 8.384, 21.58], [10.77, 10.139, 23.396], [8.632, 2.767, 15.746], [8.329, 10.138, 23.346], [8.371, 8.387, 21.389], [5.845, 1.385, 21.578], [6.81, 9.978, 15.788], [3.079, 10.135, 23.343], [10.211, 9.11, 18.891], [8.846, 3.383, 13.917], [3.123, 1.39, 21.388], [6.625, 3.431, 15.829], [3.121, 8.389, 21.384], [6.677, 1.352, 17.964], [5.521, 10.134, 23.393], [5.519, 6.632, 23.395], [9.493, 6.315, 18.202], [10.568, 5.884, 16.526], [1.709, 10.14, 21.87], [5.91, 9.922, 17.716], [8.372, 4.886, 21.391], [10.77, 6.636, 23.397], [4.404, 9.978, 19.246], [8.327, 6.64, 23.346], [6.937, 5.061, 17.905], [6.963, 3.134, 21.871], [8.314, 1.542, 19.248], [1.713, 3.14, 21.872], [4.358, 6.789, 19.001], [1.682, 10.254, 19.637], [8.374, 1.39, 21.39], [7.498, 10.073, 19.562], [8.331, 3.138, 23.348], [3.06, 4.934, 19.142], [4.372, 8.383, 22.969], [9.622, 8.387, 22.974], [8.45, 4.848, 19.274], [6.959, 6.634, 21.872], [9.625, 4.886, 22.975], [3.078, 6.639, 23.339], [4.377, 1.384, 22.972], [1.978, 3.063, 19.73], [3.337, 1.355, 19.228], [6.96, 10.135, 21.871], [0.594, 8.389, 21.584], [4.86, 8.371, 16.775], [7.105, 3.2, 19.754], [8.92, 9.161, 14.995], [4.473, 2.945, 19.31], [9.626, 1.389, 22.975], [5.59, 6.548, 17.398], [0.595, 1.393, 21.584], [3.123, 4.884, 21.386], [1.708, 6.638, 21.868], [10.277, 0.962, 18.721], [2.099, 1.792, 17.559], [0.593, 4.888, 21.582], [6.934, 4.726, 13.53], [8.639, 2.999, 17.764], [4.352, 4.972, 12.082], [2.164, 8.224, 16.192], [2.93, 1.137, 16.647], [4.421, 4.739, 17.568], [7.045, 8.148, 17.855], [0.39, 10.254, 19.037], [2.706, 8.832, 15.067], [8.758, 0.853, 15.768], [9.886, 8.121, 12.835], [4.186, 10.384, 14.101], [8.148, 10.151, 15.498], [1.573, 7.009, 16.031], [5.328, 8.531, 14.452], [2.253, 8.757, 17.445], [6.136, 6.277, 11.847], [4.193, 0.974, 17.186], [8.262, 4.342, 13.202], [3.113, 10.164, 14.833]]}, "notes_on_the_results": {"known_limit": "Where our DFT code holds a lanthanide's 4f shell in the core, it uses pslibrary's PAW files with an added f projector. That projector was set by agreement with VASP, so a repeat in VASP isn't wholly independent. "}, "run_times": ["melt and quench of 2 cells with the learned potential PET-MAD, 64 runs (164 atoms): 3,337 to 7,454 s each on 4 vCPUs (AMD EPYC).", "r²SCAN relaxation in our DFT code, 128 runs (164 atoms): 127 to 736 s each on 16 vCPUs (AMD EPYC, Intel Xeon).", "HSE06 single point in our DFT code, 4 runs (164 atoms): 388 to 731 s each on 16 vCPUs (AMD EPYC, Intel Xeon)."]}